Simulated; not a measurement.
{"formula": "NaSmSe2", "space_group": "R-3m", "property": "point defect", "of": {"defect": "Na on Sm's site"}, "method": {"name": "DD-RSH-CAM supercell at one k-point, with the atoms held where r²SCAN+rVV10 left them after a search in PBEsol, and corrected for its size", "program": "VASP 6.6.1, with our DFT code for the band gap and the permittivities, and pydefect 0.10.1 for the correction"}, "notes": ["Charges from 0 to −2 were calculated, in a supercell of 48 atoms whose images lie 11.1 Å apart. There, at one mean-value k-point, away from Γ, VASP relaxed nine defect structures with PBEsol, and then, with r²SCAN+rVV10, the best at each charge that the defect held. A relaxation stops, often at its first step in the second functional, once it is predicted to gain under 4 meV more in the first or 8 meV in the second, and that gain is counted. One that runs out of steps may have up to 50 meV left. The size correction (after Kumagai and Oba) uses a static permittivity of 9.2 to 16.2 by axis.", "This Na has no valence electron left to give once the defect's charge is −2, so at 0 the further holes are on the host's atoms. Only the nearest neighbours are listed, so longer bonds may be left out.", "The remaining notes are on the crystal's structure and ground state.", "Sm is calculated as trivalent, with its 4f electrons held in the core, so their moment and levels are left out. Its PAW file is pslibrary's, regenerated with an added f projector that was set by agreement with VASP.", "Sm's empty 4f level may really lie below the conduction band, and narrow the gap.", "The gap in r²SCAN+rVV10 is usually too narrow, unless a real 4f level lies inside it."], "caution": "Some of these results are doubtful; see the notes after them.", "structure": {"cell": {"a": 4.191, "c": 20.617}, "sites": [["Na", "3a", 0, 0, 0], ["Sm", "3b", 0, 0, 0.5], ["Se", "6c", 0, 0, 0.2458]], "relaxed_in": "r²SCAN+rVV10", "starting_structure": "a calculated one from the Materials Project"}, "values": {"host_band_gap_eV": 3.01, "stable_charges": [0, -2], "further_charges_may_be_stable": true, "transition_levels": [{"charges": "0/-2", "above_valence_band_eV": 0.84, "below_conduction_band_eV": 2.17}]}, "ground_state": {"method": "r²SCAN+rVV10", "program": "our DFT code", "energy_above_hull_meV_per_atom": 0, "magnetic_order_without_4f_moments": "none"}, "notes_on_the_results": {"notes": ["VASP then ran DD-RSH-CAM on three of the defect's structures and on the perfect cell, with the atoms held. Those are the states that were stable in r²SCAN or might become so, and the hybrid hasn't tested any other charge. The valence-band top is the perfect cell's highest level, moved by r²SCAN's step from its k-point to the true top, and the gap of 3.0 eV is DD-RSH-CAM's by our DFT code. The 4f electrons of Sm are held in the core, so any band edge, level or trapping that they would bring is left out. DD-RSH-CAM's share of exact exchange falls from 100% at short range to 18% at long range, which is the inverse of the crystal's electronic permittivity, and is half way between at 0.4 Å.", "As the Fermi level rises through the gap, the defect's charge goes from 0 to −2. (0/−2) lies 0.84 eV above the valence-band top and 2.17 eV below the conduction-band bottom. It takes more than one electron at once (negative U), and there the charge −1 lies 0.28 eV higher. No positive state was found to be stable in the gap.", "Counting from the valence-band top, the study from r²SCAN+rVV10's energies, in HSE06's gap of 2.5 eV, has (0/−1) unsettled at 0.12 eV; (−1/−2) at 0.63 eV. That puts (−1/−2) 1.91 eV below HSE06's conduction-band bottom. That study's energy at a charge of −1 isn't plain r²SCAN's, whose self-interaction tends to spread a carrier. The trapped hole's energy is taken from its orbital, as calculated in the same structure without that carrier.", "At a charge of −2, it has 6 Se at 3.01 Å, where Sm had 6 Se at 2.92 Å. At a charge of 0, it has 6 Se at 2.77 to 3.10 Å, where Sm had 6 Se at 2.92 Å, and lies 0.5 Å off the site, and 2 Se atoms have moved 0.8 Å towards the defect's site, and two Se have formed a bond of 2.47 Å.", "With self-interaction taken out, the study in r²SCAN traps a hole 0.63 eV from the valence-band top, at a charge of −1. Methods can differ by half an eV or more on such a carrier, even on one structure.", "No run was made at a positive charge, since the search stops where PBEsol shows no level of the defect's own for more holes, so such a state isn't ruled out.", "The remaining notes are on the crystal's structure and ground state.", "An estimate puts this formula's other structure higher. It rests on a stored DFT result in VASP's r²SCAN+rVV10, shifted by a fit to the scale of our DFT code's r²SCAN+rVV10. Only the shift depends on a structure that a learned potential relaxed."], "on_the_method": {"known_error": "This sort of defect wasn't checked systematically, but donors' levels deeper than 0.1 eV were 0.4 eV from measured ones on average, and anion vacancies' 0.2 eV."}}, "run_times": {"this_property": ["Our DFT code, r²SCAN DFPT permittivity and Born charges with their ground state (4 atoms, 196 k-points, 256-point k-mesh for the field's response in a reduced basis, 1,944-point k-mesh for the sum of the electric susceptibility): 3.4 min on 4 vCPUs (AMD EPYC).", "Our DFT code, RPA@r²SCAN dielectric matrix at one q-point with its ground state (4 atoms, 4 k-points, 938 empty bands, 150 eV screening cutoff): 13 s on 16 vCPUs (Intel Xeon).", "Our DFT code, DD-RSH-CAM single point (4 atoms, 108 k-points): 17 s on 16 vCPUs (AMD EPYC).", "Our DFT code, r²SCAN single point, 2 runs (4 atoms): 6 s (108 k-points) and 8 s (392 k-points) on 4 vCPUs (AMD EPYC).", "Our DFT code, r²SCAN single point with band energies, 3 runs (4 atoms): from 5 s (196 k-points, bands at 4 k-points) to 9 s (108 k-points, bands at 68 k-points) on 4 vCPUs (AMD EPYC), summing to 20 s.", "Our DFT code, HSE06 single point with band energies (4 atoms, 108 k-points, bands at 1 k-point): 18 s on 16 vCPUs (AMD EPYC).", "Our DFT code, r²SCAN DFPT Γ-point phonons, permittivity and Born charges with their ground state (4 atoms, 196 k-points, 256-point k-mesh for the field's response in a reduced basis, 1,944-point k-mesh for the sum of the electric susceptibility): 4.8 min on 4 vCPUs (AMD EPYC).", "pydefect, finite-size charge corrections, 15 runs: 2 to 4 s each on 4 vCPUs (AMD EPYC), summing to 36 s.", "Its runs, timed or not, include those on the perfect crystal, and the semilocal search for the defect's structures."]}}